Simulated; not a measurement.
{"formula": "BaPt4Sn12", "space_group": "Im-3", "property": "relaxed structure and formation energy", "method": {"name": "r²SCAN", "program": "dft", "known_error": "On alloys and other crystals with few anions or none in our tests, it missed measured formation enthalpies by 0.05 eV per atom and volumes by 1.5% on average. Its competing phases and elements may have used any of our builds. Put on one zero, their energies agreed within 0.13 meV per atom in nine of ten, but about one magnetic run in fifty ended in another state."}, "notes": ["A learned potential took the relaxation's first steps, and DFT finished it. No distortion of lower symmetry was looked for, except any that an order of spins or orbitals brings, so the crystal may be unstable against one.", "The values with spin–orbit coupling rest on a further run, with no atom moved. All the others leave it out.", "The hull is built from a list of measured and predicted phases of these elements, in the same method. Most of those were relaxed by a learned potential and then loosely by DFT, which in a few left the potential's cell as it was.", "In our tests the cohesive energies of 22 transition metals missed by 0.4 eV per atom on average, and a compound carries its elements' errors in proportion.", "The states at the Fermi level are averaged over about 0.1 eV.", "The formation energy is relative to bcc Ba, fcc Pt and grey Sn.", "Our list of phases has no other structure of this formula, so none was compared.", "r²SCAN puts grey tin, the reference for Sn, about 0.1 eV per atom too far below white tin, the metal (against the real difference in Mehl et al., arXiv:2010.07168). So a metal's formation energy can be about 0.1 eV too high for each Sn atom, as our fit to measured intermetallics also finds, with a wide scatter. That changes its energy above the hull only where elemental Sn is a competing phase."], "values": {"formation_energy_eV_per_atom": -0.447, "energy_above_hull_meV_per_atom": 0, "cohesive_energy_eV_per_atom": 4.21, "band_gap_eV": 0.0, "states_at_fermi_level_per_eV_per_atom": 0.44, "unenhanced_sommerfeld_coefficient_mJ_per_K2_per_mol_of_atoms": 1.03, "density_g_per_cm3": 9.05, "volume_Å3_per_atom": 25.29, "magnetic_order": "none", "formation_energy_with_spin_orbit_eV_per_atom": -0.438, "band_gap_with_spin_orbit_eV": 0.0, "states_at_fermi_level_with_spin_orbit_per_eV_per_atom": 0.47, "dimensions_of_bonding": 3, "is_polar": false, "nearest_neighbours_Å": {"Pt–Sn": 2.69, "Ba–Sn": 3.63}, "neighbours": {"Ba": "12 Sn at 3.63 Å", "Pt": "6 Sn at 2.69 Å [octahedron, angles 83 to 97°]", "Sn": "2 Pt at 2.69 Å, 2 Sn at 2.92 and 3.04 Å and 1 Ba at 3.63 Å [4 more Sn at 3.55 Å]"}, "lowest_mixture_of_other_formulas": [{"formula": "PtSn2", "space_group": "Fm-3m", "share_of_atoms": 0.529, "formation_energy_eV_per_atom": -0.438, "structure_is_from": "the Materials Project"}, {"formula": "BaPtSn3", "space_group": "I4mm", "share_of_atoms": 0.294, "formation_energy_eV_per_atom": -0.734, "structure_is_from": "the Materials Project"}, {"formula": "Sn", "share_of_atoms": 0.176}], "energy_above_that_mixture_meV_per_atom": 0}, "structure": {"cell": {"a": 9.509}, "sites": [["Ba", "2a", 0, 0, 0], ["Pt", "8c", 0.25, 0.25, 0.25], ["Sn", "24g", 0, 0.1598, 0.3466]], "relaxed_in": "r²SCAN", "before_relaxation": {"source": "a calculated one from the Alexandria database", "space_group": "Im-3", "cell": {"a": 9.579}, "sites": [["Ba", "2a", 0, 0, 0], ["Pt", "8c", 0.25, 0.25, 0.25], ["Sn", "24g", 0, 0.1598, 0.3464]]}}, "notes_on_the_results": {"notes": ["The relaxed crystal is itself among the listed phases, one built by analogy with a form of BaPt₄Ge₁₂.", "No moments survive from a start with parallel spins."]}, "run_times": {"relaxation_and_ground_state": ["The learned potential PET-MAD, first guess at the structure, which DFT may not use (17 atoms): 14 s on 4 vCPUs (Intel Xeon).", "r²SCAN single point, 3 runs (17 atoms): from 13 s (5×5×5 k-mesh, light settings) to 23 s (6×6×6 k-mesh) on 4 vCPUs, summing to 52 s.", "r²SCAN single point (17 atoms, 5×5×5 k-mesh, spin-polarised, light settings): 9 s on 16 vCPUs (AMD EPYC).", "r²SCAN relaxation (17 atoms, 5×5×5 k-mesh, 4 steps): 13 s on 16 vCPUs (AMD EPYC).", "r²SCAN single point with band energies (17 atoms, 5×5×5 k-mesh, bands at 35 k-points): 11 s on 16 vCPUs (AMD EPYC).", "r²SCAN single point with density of states (17 atoms, 4×4×4 k-mesh, 8×8×8 k-mesh for the density of states): 12 s on 16 vCPUs (AMD EPYC).", "r²SCAN+SOC single point with density of states (17 atoms, 4×4×4 k-mesh, 8×8×8 k-mesh for the density of states): 28 s on 16 vCPUs (AMD EPYC).", "Together these used 24 vCPU-minutes."]}}